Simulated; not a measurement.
{"formula": "CeHg2F8", "space_group": "I-42m", "property": "spin–orbit splittings at the band edges", "method": {"name": "r²SCAN with spin–orbit coupling", "program": "dft", "known_error": "In our tests on 11 semiconductors with no atom heavier than tellurium, r²SCAN's split-off energies were typically 5% under the measured ones (in Carrier and Wei, arXiv:cond-mat/0403409), while its gaps are usually too narrow, and its spin splittings have had only one test against measurement (Sakano et al., arXiv:1205.3005)."}, "notes": ["The bands, and so the gap, were made self-consistent with spin–orbit coupling, with no atom moved.", "Coordinates of k are in the reciprocal axes of the conventional cell.", "The remaining notes are on the crystal's structure and ground state.", "The gap of a halide in r²SCAN is typically 25 to 35% too narrow, by our tests.", "With spin–orbit coupling a gap in r²SCAN is usually too narrow, so it needn't be nearer the real one than the gap without."], "caution": "Some of these results are doubtful; see the notes after them.", "structure": {"cell": {"a": 5.389, "c": 11.653}, "sites": [["Ce", "2a", 0, 0, 0], ["Hg", "4e", 0, 0, 0.3244], ["F", "8i", 0.1808, 0.1808, 0.1672], ["F", "8i", 0.2285, 0.2285, 0.4429]], "relaxed_in": "r²SCAN", "starting_structure": "a calculated one, made by putting other elements into a structure from the Materials Project or the Crystallography Open Database and relaxing it with the learned potential PET-OMat"}, "values": {"r²SCAN_gap_without_the_coupling_eV": 2.08, "r²SCAN_gap_with_the_coupling_eV": 1.83, "valence_top_at": "near k = (0.33, 0, 0.67)", "conduction_bottom_at": "near k = (0.42, 0.42, 0)", "valence_spin_splitting_meV": 39, "conduction_spin_splitting_meV": 15, "conduction_spin_splitting_coefficient_α_eV_Å": 0.06}, "ground_state": {"method": "r²SCAN", "program": "dft", "energy_above_hull_meV_per_atom": 29, "magnetic_order": "none"}, "notes_on_the_results": {"notes": ["r²SCAN's gap with the coupling, 1.83 eV, is well under HSE06's with spin–orbit coupling, 3.42, which can make the spin splittings many times too large.", "Without the coupling, neither edge is a threefold level that lies clear of the other bands, so no split-off energy is given.", "Spins at the valence edge: the band's two branches lie 39 meV apart. The edge is a valley away from the k-points at which time reversal makes them meet, so it has no linear coefficient. Of such points the band comes nearest to the edge at the zone-boundary point k = (0.5, 0, 0.5), 37 meV lower, near which its branches part by 2αk, with α of 0.21 eV Å roughly along [3 0 1], 0.14 along [0 1 0], and 0.06 at right angles to both.", "Spins at the conduction edge: the band's two branches lie 15 meV apart. The edge lies 0.137 Å⁻¹ from the zone-boundary point k = (0.5, 0.5, 0), where time reversal makes them meet, and 5.1 meV lower than the band there. Near that point they part by 2αk, with a linear coefficient α of 0.06 eV Å along [1 1 0] and next to nothing across it. The spins keep mostly to one axis, along [1 −1 0]. Their component along it makes up 95% of their squared length, with each direction of k weighted by its splitting squared. The points that are equivalent to it, or nearly, have other axes, and over them all the share is 50%. Rashba's pattern makes up 71% of the spins' squared length, with the same weights."]}, "run_times": {"this_property": ["r²SCAN+SOC single point with band energies (11 atoms, 75 k-points, with a search for the band edges over many further k-points): 28 s on 16 vCPUs (Intel Xeon)."]}}